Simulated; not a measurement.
{"formula": "YMg2Ni2", "space_group": "I4/mmm", "property": "Bader charges", "method": {"name": "r²SCAN, with Bader's analysis of the density", "program": "our DFT code", "known_error": "In our tests on over 100 crystals, our DFT code's and VASP's mean charges of an element differed by 0.01 e in the median, and by about 0.3 e at most, in perchlorates, where our DFT code's match a calculation with all the electrons."}, "notes": ["A Bader charge is not an oxidation state: in a salt it's usually smaller, and in an alloy it also counts how the atoms share the space.", "Our own script averages the atoms' charges, and gives any maximum of the density on a bond between two like atoms of a non-metal or metalloid to those atoms.", "Electrons between the atoms, as in an electride, count as an atom's unless the density has a maximum there."], "structure": {"cell": {"a": 4.002, "c": 11.392}, "sites": [["Y", "2a", 0, 0, 0], ["Mg", "4d", 0, 0.5, 0.25], ["Ni", "4e", 0, 0, 0.4017]], "relaxed_in": "r²SCAN", "starting_structure": "a calculated one from the Open Quantum Materials Database"}, "values": {"mean_charges_e": {"Y": 1.68, "Mg": 1.4, "Ni": -2.24}, "mean_basin_volumes_Å3": {"Y": 16.8, "Mg": 7.1, "Ni": 30.1}}, "ground_state": {"method": "r²SCAN", "program": "our DFT code", "energy_above_hull_meV_per_atom": 84, "magnetic_order": "none"}, "run_times": {"this_property": ["Our DFT code, r²SCAN single point with Bader charges (5 atoms, 864 k-points): 8 s on 4 vCPUs (AMD EPYC)."]}}